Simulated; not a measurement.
{"formula": "ZnF2", "space_group": "P4_2/mnm", "property": "point defect", "of": {"defect": "interstitial F"}, "method": {"name": "HSE06 supercell at one k-point, with the atoms held where r²SCAN left them after a search in PBEsol, and corrected for its size", "program": "VASP 6.6.1, with our DFT code for the band gap and the permittivities, and pydefect 0.10.1 for the correction", "known_error": "This sort of defect wasn't checked systematically, but donors' levels deeper than 0.1 eV were 0.3 eV from measured ones on average, and anion vacancies' 0.5 eV."}, "notes": ["Charges from +1 to −1 were calculated, in a supercell of 78 atoms whose images lie 9.9 Å apart. There, at one mean-value k-point, away from Γ, VASP relaxed eleven defect structures with PBEsol, and then, with r²SCAN, the best at each charge that the defect held. A relaxation stops, often at its first step in the second functional, once it is predicted to gain under 4 meV more in the first or 8 meV in the second, and that gain is counted. One that runs out of steps may have up to 50 meV left. The size correction (after Kumagai and Oba) uses a static permittivity of 6.4 to 8.1 by axis.", "Each charge's spin was chosen at a k-point that splits degenerate levels, and in PBEsol unless another came close there, so a higher one may be the true one. Only the nearest neighbours are listed, so longer bonds may be left out.", "The remaining notes are on the crystal's structure and ground state.", "The gap of a halide in r²SCAN is typically 25 to 35% too narrow, by our tests."], "caution": "Some of these results are doubtful; see the notes after them.", "values": {"host_band_gap_eV": 6.15, "stable_charges": [0, -1], "transition_levels": [{"charges": "0/-1", "above_valence_band_eV": 1.75, "below_conduction_band_eV": 4.4}]}, "structure": {"cell": {"a": 4.703, "c": 3.127}, "sites": [["Zn", "2a", 0, 0, 0], ["F", "4f", 0.3032, 0.3032, 0]], "relaxed_in": "r²SCAN", "starting_structure": "a measured one from the Crystallography Open Database"}, "ground_state": {"method": "r²SCAN", "program": "our DFT code", "energy_above_hull_meV_per_atom": 0, "magnetic_order": "none"}, "notes_on_the_results": {"notes": ["VASP then ran HSE06 on two of the defect's structures and on the perfect cell, with the atoms held. Those are the states that were stable in r²SCAN or might become so, and the hybrid hasn't tested any other charge. The valence-band top is the perfect cell's highest level, moved by r²SCAN's step from its k-point to the true top, and the gap of 6.2 eV is HSE06's by our DFT code.", "As the Fermi level rises through the gap, the defect's charge goes from 0 to −1. (0/−1) lies 1.75 eV above the valence-band top and 4.40 eV below the conduction-band bottom. No positive state was found to be stable in the gap.", "Counting from the valence-band top, the study from r²SCAN's energies, in the same gap, has (0/−1) at 1.86 eV.", "At a charge of −1, it has 4 Zn at 2.18 to 2.33 Å and 4 F at 2.39 to 2.41 Å. At a charge of 0, with one unpaired electron and 94% of the atoms' spin on two F, it has 1 F at 1.90 Å and 2 Zn at 2.08 to 2.16 Å, and one F atom has moved 1.0 Å away from it.", "HSE06 often makes so wide a gap too narrow, by a few tenths of an eV or, in the widest, by over 2 eV, so levels may lie further from one edge or both than is given, and one just inside the true gap may be missed."]}, "run_times": {"this_property": ["Our DFT code, r²SCAN single point (6 atoms, 128 k-points): 5 s on 4 vCPUs (AMD EPYC).", "Our DFT code, HSE06 single point with band energies (6 atoms, 64 k-points, bands at 2 k-points): 11 s on 16 vCPUs (AMD EPYC).", "Our DFT code, r²SCAN single point with band energies (6 atoms, 250 k-points, bands at 4 k-points): 6 s on 4 vCPUs (AMD EPYC).", "Our DFT code, r²SCAN DFPT Γ-point phonons, permittivity and Born charges with their ground state (6 atoms, 128 k-points, further k-points of its own for the field's response): 23 s on 4 vCPUs (AMD EPYC).", "pydefect, finite-size charge corrections, 12 runs: 2 to 3 s each on 4 vCPUs (AMD EPYC), summing to 25 s.", "Its runs, timed or not, include those on the perfect crystal, and the semilocal search for the defect's structures."]}}